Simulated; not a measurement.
{"formula": "Sr2RuIrSi2", "space_group": "P-4m2", "property": "magnetic moments under pressure", "method": {"name": "r²SCAN, from cells of slightly less and more volume with the shape and atoms relaxed, at 0 K", "program": "dft", "known_error": "In our tests of r²SCAN on three strongly magnetic metals, the net moment's fall with pressure was within 12% of the measured one in two of them, but three times too small in YFe₂, and in 29 crystals whose d ln m/d ln V was 1 or more, another meta-GGA found no magnetic order in half, and typically differed by a factor of two in the rest."}, "notes": ["The values leave out spin–orbit coupling."], "caution": "Some of these results are doubtful; see the notes after them.", "structure": {"cell": {"a": 4.181, "c": 8.487}, "sites": [["Sr", "2g", 0, 0.5, 0.3002], ["Ru", "1a", 0, 0, 0], ["Ir", "1b", 0.5, 0.5, 0], ["Si", "2g", 0, 0.5, 0.8665]], "relaxed_in": "r²SCAN", "starting_structure": "a calculated one from the Open Quantum Materials Database"}, "values": {"log_moment_slope_with_log_volume": null, "hydrostatic_bulk_modulus_GPa": null}, "ground_state": {"method": "r²SCAN", "program": "dft", "energy_above_hull_meV_per_atom": 0, "magnetic_order": "ferromagnetic", "kind_of_order_is_decided_in_this_method": false}, "notes_on_the_results": {"notes": ["With 2% less and more volume (steps of 0.02 in ln V), and the shape and atoms relaxed, in the same magnetic order, the pressure changes by +0.47 and −0.43 GPa, which is a bulk modulus of 22.4 GPa. Each 1% of volume changes a by 0.04% and c by 0.91%. Since layers, chains and molecules are too easily squeezed without dispersion forces, that modulus can't be trusted, and nor can a slope per GPa, so neither counts as a result.", "The integral of the spin density's size, which is 0.11 μB per atom, changes by +0.90% when squeezed and by −2.94% when stretched. Those make no single slope, as where the spin state changes. The squeezed side alone gives a d ln m/d ln V of −0.45 and the stretched side −1.47, and neither counts as a result.", "The remaining notes are on the crystal's structure and ground state.", "The magnetic order is undecided, since no order with opposed spins was tried. DFT often gives a metal weak moments that the real one lacks, so this one's may not be real."]}, "run_times": {"this_property": ["r²SCAN relaxation in a fixed cell, 5 runs (6 atoms, 576 k-points, spin-polarised): from 14 s (1 step) to 34 s (4 steps) on 16 vCPUs (AMD EPYC), summing to 2.0 min."]}}